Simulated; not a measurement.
{"formula": "Ta4NiGa", "space_group": "P4/mcc", "property": "plasma frequency and Fermi velocity", "method": {"name": "r²SCAN", "program": "The DFT code and BoltzTraP2 26.3.1", "known_error": "In our tests on 28 metals, its plasma frequencies missed the measured ones by 13% in the median and were mostly too high, most of all in the magnets Fe and FeSn, at 1.7 and 2.6 times the measured."}, "notes": ["BoltzTraP2 interpolated the bands from 684 irreducible k-points. The sums over the Fermi surface are at 300 K, without spin–orbit coupling. The plasma frequency is Drude's, unscreened. All electrons are taken to have one mean free path λ, which isn't calculated. Correlations that make electrons heavier are left out."], "structure": {"cell": {"a": 6.265, "c": 4.939}, "sites": [["Ta", "8m", 0.1467, 0.3337, 0], ["Ni", "2a", 0, 0, 0.25], ["Ga", "2c", 0.5, 0.5, 0.25]], "relaxed_in": "r²SCAN", "starting_structure": "a calculated one from the Alexandria database"}, "values": {"plasma_frequency_eV": 2.46, "rms_fermi_velocity_1e5_m_per_s": 2.85, "resistivity_times_mean_free_path_1e-16_ohm_m2": 25.2, "lowest_plasma_frequency_eV": 2.11, "highest_plasma_frequency_eV": 3.04, "resistivity_times_mean_free_path_along_best_axis_1e-16_ohm_m2": 17.7, "resistivity_times_mean_free_path_along_worst_axis_1e-16_ohm_m2": 31.9}, "ground_state": {"method": "r²SCAN", "program": "dft", "energy_above_hull_meV_per_atom": 0, "magnetic_order": "none"}, "notes_on_the_results": {"notes": ["The plasma frequency is 2.11 eV in the ab plane and 3.04 along c, with a root mean square of 2.46. On their own k-mesh, these sums have 0.46 states per eV and atom at the Fermi level.", "The resistivity times λ is 31.9 × 10⁻¹⁶ Ω m² in the ab plane and 17.7 along c, with a harmonic mean of 25.2."]}, "run_times": {"this_property": ["r²SCAN single point with band energies (12 atoms, 250 k-points, bands at 54 k-points): 18 s on 4 vCPUs (AMD EPYC).", "r²SCAN single point with band energies, 6 runs (12 atoms, 250 k-points): from 12 s (bands at 120 k-points) to 25 s (bands at 684 k-points) on 16 vCPUs (AMD EPYC), summing to 1.9 min.", "BoltzTraP2, band interpolation and Boltzmann transport, 4 runs (12 atoms, 12 bands): from 4 s (54 irreducible k-points) to 7 s (684 irreducible k-points) on 4 vCPUs (AMD EPYC), summing to 20 s.", "Together these used 33 vCPU-minutes."]}}